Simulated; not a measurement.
{"material": "Cu₃Au(111) on TiN(001) (rock salt structure)", "family": "metal films on conducting carbides and nitrides", "design": {"metal": "Cu3Au(111)", "substrate": "TiN(001)"}, "interface": "Cu₃Au(111) on TiN(001) (rock salt structure)", "metal_structure": "L1₂", "model": "A clean film on a clean face, at 0 K. It is strained to a common cell with at least six of its atoms to a layer, and never to a smaller one or a multiple of that, even where the two lattices match, so it usually meets the face at many different sites. The work of adhesion is the work to part them, or twice the metal's surface energy if that is less. The contact angle follows from it by the Young–Dupré equation.", "method": "r²SCAN+rVV10 with PAW at 450 eV, in the DFT code. The learned potential PET-MAD searched for the face's reconstruction and the film's placing, and DFT relaxed the lowest that it found, with the ceramic's lower half held and the film's outer layers rigid. There is no dipole correction. Each material's crystal and surface energy, and an insulator's band edges, were calculated once beforehand, and aren't among this design's timed runs.", "check_against_measurements": {"summary": "The work of adhesion was compared with published wetting, mostly read at second hand (Samsonov 1980, Xiao 1996, Nicholas 1998, Frage 2002, and others). Nearly all is of liquid drops, whose works were divided by 0.78, the median ratio of the liquids' measured tensions to the calculated surface energies. Only six pairs on these crystals were scored, too few for a verdict. Changes between Ag, Cu, Co and Ni on TiN were 0.89 J/m² off, against 1.68 for predicting none. The one change of substrate was 2.7 J/m² off, against a single doubtful angle for Co on ZrN, so the least change is supported only for a change of metal. On TiN and TiC, Ag, Cu, Co and Sn came out 0.5 to 1.2 J/m² too high. Pairs that reacted in the laboratory or were disputed were left out, though some are allowed here, such as Co on TiC. The angle was not scored, and the height is unchecked. Those six are all on the rock salt structure. Two that were found later, Cu on Mo₂C and Ag on Ti₂SnC, were missed by 0.1 and 0.2 J/m². The second was calculated to wet fully, so its value is just twice silver's surface energy. The other structures are unchecked, as are films of Sb, Bi and compounds.", "properties": {"work of adhesion": {"bar": "missed, with an error in a change of 1.30 J/m² where at most 0.45 was allowed, on 4 independent changes where 8 were needed", "least_change_taken_as_resolved": "1.5 J/m²"}}}, "known_limit": "The work to part is the strained film's, while the metal's surface energy is the unstrained one. The contact angle, the cap on the work of adhesion and any interface energy therefore mix the two, and may be biased where the strain changes the film's area by over 5%, as it does in this cell. The size of that bias wasn't calculated.", "warnings": ["The film is perfectly ordered, and none of its elements is let gather at a face. Its contact angle is only formal."], "work_of_adhesion_J_per_m2": 1.74, "work_to_part_J_per_m2": 1.74, "work_to_part_before_sides_relax_J_per_m2": 2.28, "work_to_part_by_PET_MAD_J_per_m2": 1.01, "given_back_as_sides_relax_J_per_m2": {"film": 0.12, "ceramic": 0.42}, "contact_angle_degrees": 86, "metal_surface_energy_J_per_m2": 1.63, "ceramic_surface_energy_mean_of_both_faces_J_per_m2": 1.86, "first_layer_above_highest_ceramic_atom_angstrom": 2.57, "first_layer_to_nearest_ceramic_atom": {"Au–Ti": {"least_angstrom": 2.78, "mean_angstrom": 2.87, "film_atoms": 6, "film_atoms_near_the_least": 6, "near_means_within_angstrom": 0.35}, "Au–N": {"least_angstrom": 2.81, "mean_angstrom": 2.96, "film_atoms": 6, "film_atoms_near_the_least": 5, "near_means_within_angstrom": 0.35}, "Cu–Ti": {"least_angstrom": 2.76, "mean_angstrom": 2.88, "film_atoms": 18, "film_atoms_near_the_least": 18, "near_means_within_angstrom": 0.35}, "Cu–N": {"least_angstrom": 2.1, "mean_angstrom": 2.89, "film_atoms": 18, "film_atoms_near_the_least": 3, "near_means_within_angstrom": 0.35}}, "in_the_top_angstrom_of_a_cell_of_the_bare_face": "1 N and 1 Ti", "area_angstrom2": 133.9, "film_principal_strains": [-0.0153, -0.0525], "angle_as_laid_between_film_shortest_in_plane_bond_and_face_shortest_repeat_degrees": 0.0, "k_mesh": [3, 2, 1], "crystals": ["Cu₃Au is indexed in Pm-3m, with a = 3.716 Å, as DFT relaxed it. It started from the Crystallography Open Database's entry 9013496, which PET-MAD relaxed first."], "structure_relaxed_by_PET_MAD": {"cell_angstrom": [[8.963, 0.0, 0.0], [0.0, 14.938, 0.0], [0.0, 0.0, 26.692]], "elements": ["Ti", "Ti", "Ti", "Ti", "Ti", "Ti", "Ti", "Ti", "Ti", "Ti", "Ti", "Ti", "Ti", "Ti", "Ti", "N", "N", "N", "N", "N", "N", "N", "N", "N", "N", "N", "N", "N", "N", "N", "Ti", "Ti", "Ti", "Ti", "Ti", "Ti", "Ti", "Ti", "Ti", "Ti", "Ti", "Ti", "Ti", "Ti", "Ti", "N", "N", "N", "N", "N", "N", "N", "N", "N", "N", "N", "N", "N", "N", "N", "Ti", "Ti", "Ti", "Ti", "Ti", "Ti", "Ti", "Ti", "Ti", "Ti", "Ti", "Ti", "Ti", "Ti", "Ti", "N", "N", "N", "N", "N", "N", "N", "N", "N", "N", "N", "N", "N", "N", "N", "Ti", "Ti", "Ti", "Ti", "Ti", "Ti", "Ti", "Ti", "Ti", "Ti", "Ti", "Ti", "Ti", "Ti", "Ti", "N", "N", "N", "N", "N", "N", "N", "N", "N", "N", "N", "N", "N", "N", "N", "Cu", "Cu", "Cu", "Cu", "Cu", "Cu", "Cu", "Cu", "Cu", "Cu", "Cu", "Cu", "Cu", "Cu", "Cu", "Cu", "Cu", "Cu", "Au", "Au", "Au", "Au", "Au", "Au", "Cu", "Cu", "Cu", "Cu", "Cu", "Cu", "Cu", "Cu", "Cu", "Cu", "Cu", "Cu", "Cu", "Cu", "Cu", "Cu", "Cu", "Cu", "Au", "Au", "Au", "Au", "Au", "Au", "Cu", "Cu", "Cu", "Cu", "Cu", "Cu", "Cu", "Cu", "Cu", "Cu", "Cu", "Cu", "Cu", "Cu", "Cu", "Cu", "Cu", "Cu", "Au", "Au", "Au", "Au", "Au", "Au", "Cu", "Cu", "Cu", "Cu", "Cu", "Cu", "Cu", "Cu", "Cu", "Cu", "Cu", "Cu", "Cu", "Cu", "Cu", "Cu", "Cu", "Cu", "Au", "Au", "Au", "Au", "Au", "Au"], "positions_angstrom": [[1.494, 1.493, 5.66], [1.494, 4.481, 5.66], [1.494, 7.469, 5.66], [1.494, 10.456, 5.66], [1.494, 13.444, 5.66], [4.481, 1.493, 5.66], [4.481, 4.481, 5.66], [4.481, 7.469, 5.66], [4.481, 10.456, 5.66], [4.481, 13.444, 5.66], [7.469, 1.493, 5.66], [7.469, 4.481, 5.66], [7.469, 7.469, 5.66], [7.469, 10.456, 5.66], [7.469, 13.444, 5.66], [8.963, 2.987, 5.5], [8.963, 5.975, 5.5], [8.963, 8.963, 5.5], [8.963, 11.95, 5.5], [8.963, 14.938, 5.5], [2.987, 2.987, 5.5], [2.987, 5.975, 5.5], [2.987, 8.963, 5.5], [2.987, 11.95, 5.5], [2.987, 14.938, 5.5], [5.975, 2.987, 5.5], [5.975, 5.975, 5.5], [5.975, 8.963, 5.5], [5.975, 11.95, 5.5], [5.975, 14.938, 5.5], [0.0, 0.0, 7.657], [0.0, 2.988, 7.657], [0.0, 5.975, 7.657], [0.0, 8.963, 7.657], [0.0, 11.95, 7.657], [2.988, 0.0, 7.657], [2.988, 2.988, 7.657], [2.988, 5.975, 7.657], [2.988, 8.963, 7.657], [2.988, 11.95, 7.657], [5.975, 0.0, 7.657], [5.975, 2.988, 7.657], [5.975, 5.975, 7.657], [5.975, 8.963, 7.657], [5.975, 11.95, 7.657], [1.494, 1.494, 7.657], [1.494, 4.481, 7.657], [1.494, 7.469, 7.657], [1.494, 10.457, 7.657], [1.494, 13.444, 7.657], [4.481, 1.494, 7.657], [4.481, 4.481, 7.657], [4.481, 7.469, 7.657], [4.481, 10.457, 7.657], [4.481, 13.444, 7.657], [7.469, 1.494, 7.657], [7.469, 4.481, 7.657], [7.469, 7.469, 7.657], [7.469, 10.457, 7.657], [7.469, 13.444, 7.657], [1.502, 1.496, 9.775], [1.498, 4.483, 9.756], [1.497, 7.469, 9.759], [1.497, 10.46, 9.759], [1.498, 13.447, 9.756], [4.481, 1.496, 9.762], [4.482, 4.487, 9.765], [4.478, 7.474, 9.769], [4.478, 10.457, 9.769], [4.482, 13.443, 9.765], [7.474, 1.496, 9.758], [7.464, 4.48, 9.763], [7.46, 7.471, 9.757], [7.46, 10.458, 9.757], [7.464, 13.449, 9.763], [0.007, 2.988, 9.817], [-0.002, 5.976, 9.807], [0.002, 8.963, 9.809], [-0.002, 11.951, 9.807], [0.007, 0.001, 9.817], [2.991, 2.989, 9.814], [2.993, 5.978, 9.816], [2.989, 8.964, 9.814], [2.993, 11.949, 9.817], [2.991, 0.0, 9.814], [5.978, 2.987, 9.813], [5.974, 5.977, 9.819], [5.97, 8.964, 9.814], [5.974, 11.95, 9.818], [5.978, 0.002, 9.813], [8.961, 14.915, 11.884], [8.961, 3.012, 11.885], [8.957, 5.994, 11.863], [8.961, 8.964, 11.877], [8.957, 11.932, 11.862], [3.01, 14.923, 11.903], [3.012, 3.008, 11.902], [2.971, 5.968, 11.892], [2.957, 8.964, 11.91], [2.97, 11.962, 11.892], [5.984, 14.959, 11.895], [5.984, 2.97, 11.895], [5.975, 5.951, 11.917], [6.004, 8.964, 11.879], [5.976, 11.978, 11.917], [1.511, 1.496, 11.919], [1.492, 4.496, 11.833], [1.485, 7.465, 11.855], [1.484, 10.465, 11.854], [1.492, 13.434, 11.833], [4.486, 1.496, 11.853], [4.486, 4.485, 11.893], [4.478, 7.475, 11.902], [4.478, 10.455, 11.901], [4.486, 13.444, 11.893], [7.488, 1.495, 11.833], [7.47, 4.479, 11.868], [7.475, 7.476, 11.838], [7.475, 10.453, 11.838], [7.47, 13.45, 11.867], [13.267, 15.234, 14.599], [8.852, 27.664, 14.691], [13.319, 20.164, 14.49], [8.784, 17.722, 14.736], [13.368, 25.199, 14.037], [8.883, 22.689, 14.645], [13.264, 17.653, 14.602], [8.784, 15.167, 14.739], [13.365, 22.627, 14.055], [8.85, 20.164, 14.693], [13.321, 27.663, 14.482], [8.884, 25.139, 14.645], [10.868, 16.444, 14.015], [6.616, 13.958, 14.599], [11.147, 21.41, 14.649], [6.614, 18.934, 14.598], [11.15, 26.419, 14.651], [6.689, 23.915, 14.644], [6.561, 16.446, 14.53], [11.073, 13.994, 14.574], [6.627, 21.422, 14.589], [11.072, 18.896, 14.57], [6.627, 26.408, 14.591], [11.171, 23.915, 14.618], [7.366, 15.215, 16.84], [11.859, 27.658, 16.807], [7.372, 20.189, 16.846], [11.864, 17.689, 16.8], [7.355, 25.164, 16.854], [11.859, 22.672, 16.848], [7.367, 17.685, 16.838], [11.865, 15.21, 16.798], [7.355, 22.672, 16.852], [11.859, 20.179, 16.804], [7.373, 27.648, 16.845], [11.859, 25.163, 16.848], [5.141, 16.449, 16.82], [9.634, 13.957, 16.854], [5.113, 21.437, 16.774], [9.634, 18.94, 16.854], [5.113, 26.4, 16.775], [9.62, 23.918, 16.82], [9.645, 16.448, 16.836], [5.134, 13.951, 16.818], [9.62, 21.434, 16.856], [5.134, 18.946, 16.819], [9.62, 26.402, 16.856], [5.099, 23.918, 16.667], [5.915, 17.696, 19.046], [10.397, 15.206, 19.046], [5.915, 22.675, 19.046], [10.397, 20.185, 19.046], [5.915, 27.654, 19.046], [10.397, 25.165, 19.046], [5.915, 15.206, 19.046], [10.397, 27.654, 19.046], [5.915, 20.185, 19.046], [10.397, 17.696, 19.046], [5.915, 25.165, 19.046], [10.397, 22.675, 19.046], [8.156, 16.451, 19.046], [12.638, 13.961, 19.046], [8.156, 21.43, 19.046], [12.638, 18.94, 19.046], [8.156, 26.409, 19.046], [12.638, 23.92, 19.046], [12.638, 16.451, 19.046], [8.156, 13.961, 19.046], [12.638, 21.43, 19.046], [8.156, 18.94, 19.046], [12.638, 26.409, 19.046], [8.156, 23.92, 19.046], [13.384, 15.206, 21.192], [8.903, 27.654, 21.192], [13.384, 20.185, 21.192], [8.903, 17.696, 21.192], [13.384, 25.165, 21.192], [8.903, 22.675, 21.192], [13.384, 17.696, 21.192], [8.903, 15.206, 21.192], [13.384, 22.675, 21.192], [8.903, 20.185, 21.192], [13.384, 27.654, 21.192], [8.903, 25.165, 21.192], [11.144, 16.451, 21.192], [6.662, 13.961, 21.192], [11.144, 21.43, 21.192], [6.662, 18.94, 21.192], [11.144, 26.41, 21.192], [6.662, 23.92, 21.192], [6.662, 16.451, 21.192], [11.144, 13.961, 21.192], [6.662, 21.43, 21.192], [11.144, 18.94, 21.192], [6.662, 26.41, 21.192], [11.144, 23.92, 21.192]]}, "structure_relaxed_by_DFT": {"cell_angstrom": [[8.963, 0.0, 0.0], [0.0, 14.938, 0.0], [0.0, 0.0, 26.692]], "elements": ["Ti", "Ti", "Ti", "Ti", "Ti", "Ti", "Ti", "Ti", "Ti", "Ti", "Ti", "Ti", "Ti", "Ti", "Ti", "N", "N", "N", "N", "N", "N", "N", "N", "N", "N", "N", "N", "N", "N", "N", "Ti", "Ti", "Ti", "Ti", "Ti", "Ti", "Ti", "Ti", "Ti", "Ti", "Ti", "Ti", "Ti", "Ti", "Ti", "N", "N", "N", "N", "N", "N", "N", "N", "N", "N", "N", "N", "N", "N", "N", "Ti", "Ti", "Ti", "Ti", "Ti", "Ti", "Ti", "Ti", "Ti", "Ti", "Ti", "Ti", "Ti", "Ti", "Ti", "N", "N", "N", "N", "N", "N", "N", "N", "N", "N", "N", "N", "N", "N", "N", "Ti", "Ti", "Ti", "Ti", "Ti", "Ti", "Ti", "Ti", "Ti", "Ti", "Ti", "Ti", "Ti", "Ti", "Ti", "N", "N", "N", "N", "N", "N", "N", "N", "N", "N", "N", "N", "N", "N", "N", "Cu", "Cu", "Cu", "Cu", "Cu", "Cu", "Cu", "Cu", "Cu", "Cu", "Cu", "Cu", "Cu", "Cu", "Cu", "Cu", "Cu", "Cu", "Au", "Au", "Au", "Au", "Au", "Au", "Cu", "Cu", "Cu", "Cu", "Cu", "Cu", "Cu", "Cu", "Cu", "Cu", "Cu", "Cu", "Cu", "Cu", "Cu", "Cu", "Cu", "Cu", "Au", "Au", "Au", "Au", "Au", "Au", "Cu", "Cu", "Cu", "Cu", "Cu", "Cu", "Cu", "Cu", "Cu", "Cu", "Cu", "Cu", "Cu", "Cu", "Cu", "Cu", "Cu", "Cu", "Au", "Au", "Au", "Au", "Au", "Au", "Cu", "Cu", "Cu", "Cu", "Cu", "Cu", "Cu", "Cu", "Cu", "Cu", "Cu", "Cu", "Cu", "Cu", "Cu", "Cu", "Cu", "Cu", "Au", "Au", "Au", "Au", "Au", "Au"], "positions_angstrom": [[1.494, 1.493, 5.66], [1.494, 4.481, 5.66], [1.494, 7.469, 5.66], [1.494, 10.456, 5.66], [1.494, 13.444, 5.66], [4.481, 1.493, 5.66], [4.481, 4.481, 5.66], [4.481, 7.469, 5.66], [4.481, 10.456, 5.66], [4.481, 13.444, 5.66], [7.469, 1.493, 5.66], [7.469, 4.481, 5.66], [7.469, 7.469, 5.66], [7.469, 10.456, 5.66], [7.469, 13.444, 5.66], [8.963, 2.987, 5.5], [8.963, 5.975, 5.5], [8.963, 8.963, 5.5], [8.963, 11.95, 5.5], [8.963, 14.938, 5.5], [2.987, 2.987, 5.5], [2.987, 5.975, 5.5], [2.987, 8.963, 5.5], [2.987, 11.95, 5.5], [2.987, 14.938, 5.5], [5.975, 2.987, 5.5], [5.975, 5.975, 5.5], [5.975, 8.963, 5.5], [5.975, 11.95, 5.5], [5.975, 14.938, 5.5], [0.0, 0.0, 7.657], [0.0, 2.988, 7.657], [0.0, 5.975, 7.657], [0.0, 8.963, 7.657], [0.0, 11.95, 7.657], [2.988, 0.0, 7.657], [2.988, 2.988, 7.657], [2.988, 5.975, 7.657], [2.988, 8.963, 7.657], [2.988, 11.95, 7.657], [5.975, 0.0, 7.657], [5.975, 2.988, 7.657], [5.975, 5.975, 7.657], [5.975, 8.963, 7.657], [5.975, 11.95, 7.657], [1.494, 1.494, 7.657], [1.494, 4.481, 7.657], [1.494, 7.469, 7.657], [1.494, 10.457, 7.657], [1.494, 13.444, 7.657], [4.481, 1.494, 7.657], [4.481, 4.481, 7.657], [4.481, 7.469, 7.657], [4.481, 10.457, 7.657], [4.481, 13.444, 7.657], [7.469, 1.494, 7.657], [7.469, 4.481, 7.657], [7.469, 7.469, 7.657], [7.469, 10.457, 7.657], [7.469, 13.444, 7.657], [1.494, 1.494, 9.794], [1.494, 4.479, 9.755], [1.497, 7.464, 9.759], [1.497, 10.462, 9.758], [1.494, 13.447, 9.755], [4.484, 1.494, 9.757], [4.482, 4.489, 9.764], [4.48, 7.472, 9.78], [4.48, 10.455, 9.781], [4.482, 13.437, 9.764], [7.483, 1.494, 9.761], [7.469, 4.475, 9.769], [7.464, 7.468, 9.757], [7.463, 10.457, 9.757], [7.469, 13.452, 9.769], [0.004, 2.988, 9.817], [-0.003, 5.976, 9.808], [0.002, 8.963, 9.804], [-0.003, 11.95, 9.808], [0.004, 0.0, 9.817], [2.99, 2.987, 9.808], [2.989, 5.976, 9.813], [2.986, 8.963, 9.809], [2.988, 11.95, 9.813], [2.99, 0.001, 9.808], [5.977, 2.988, 9.81], [5.975, 5.974, 9.813], [5.972, 8.963, 9.81], [5.975, 11.953, 9.813], [5.977, 0.001, 9.81], [8.961, 14.912, 11.921], [8.961, 3.013, 11.921], [8.957, 6.0, 11.886], [8.965, 8.964, 11.895], [8.956, 11.927, 11.886], [3.018, 14.928, 11.887], [3.018, 3.0, 11.886], [2.974, 5.963, 11.91], [2.95, 8.963, 11.893], [2.972, 11.964, 11.91], [5.973, 14.956, 11.896], [5.973, 2.972, 11.895], [5.975, 5.945, 11.908], [6.01, 8.962, 11.886], [5.976, 11.981, 11.908], [1.508, 1.495, 11.905], [1.488, 4.487, 11.805], [1.48, 7.456, 11.84], [1.48, 10.47, 11.838], [1.488, 13.44, 11.806], [4.483, 1.494, 11.829], [4.488, 4.491, 11.875], [4.476, 7.479, 11.877], [4.476, 10.449, 11.877], [4.487, 13.436, 11.876], [7.487, 1.494, 11.805], [7.467, 4.473, 11.856], [7.48, 7.476, 11.812], [7.479, 10.45, 11.813], [7.468, 13.454, 11.856], [13.263, 15.237, 14.552], [8.837, 27.646, 14.612], [13.311, 20.167, 14.464], [8.784, 17.724, 14.666], [13.366, 25.199, 13.971], [8.868, 22.695, 14.576], [13.262, 17.654, 14.556], [8.783, 15.166, 14.666], [13.364, 22.625, 13.988], [8.838, 20.182, 14.616], [13.313, 27.663, 14.455], [8.868, 25.136, 14.574], [10.877, 16.444, 13.982], [6.618, 13.959, 14.542], [11.151, 21.416, 14.601], [6.619, 18.932, 14.538], [11.155, 26.412, 14.605], [6.668, 23.914, 14.574], [6.563, 16.446, 14.461], [11.06, 13.981, 14.5], [6.606, 21.421, 14.563], [11.06, 18.908, 14.496], [6.604, 26.408, 14.567], [11.171, 23.914, 14.581], [7.357, 15.211, 16.767], [11.848, 27.659, 16.745], [7.361, 20.181, 16.785], [11.853, 17.683, 16.724], [7.343, 25.16, 16.791], [11.847, 22.67, 16.79], [7.357, 17.683, 16.766], [11.853, 15.211, 16.725], [7.343, 22.672, 16.79], [11.848, 20.172, 16.743], [7.361, 27.651, 16.786], [11.846, 25.161, 16.791], [5.134, 16.447, 16.759], [9.626, 13.955, 16.781], [5.102, 21.436, 16.728], [9.626, 18.939, 16.78], [5.101, 26.396, 16.729], [9.61, 23.916, 16.754], [9.634, 16.447, 16.76], [5.12, 13.951, 16.748], [9.609, 21.432, 16.775], [5.121, 18.943, 16.749], [9.609, 26.4, 16.774], [5.082, 23.917, 16.602], [5.913, 17.693, 18.957], [10.395, 15.203, 18.957], [5.913, 22.672, 18.957], [10.395, 20.182, 18.957], [5.913, 27.651, 18.957], [10.395, 25.162, 18.957], [5.913, 15.203, 18.957], [10.395, 27.651, 18.957], [5.913, 20.182, 18.957], [10.395, 17.693, 18.957], [5.913, 25.162, 18.957], [10.395, 22.672, 18.957], [8.154, 16.448, 18.957], [12.636, 13.958, 18.957], [8.154, 21.427, 18.957], [12.636, 18.938, 18.957], [8.154, 26.406, 18.957], [12.636, 23.917, 18.957], [12.636, 16.448, 18.957], [8.154, 13.958, 18.957], [12.636, 21.427, 18.957], [8.154, 18.938, 18.957], [12.636, 26.406, 18.957], [8.154, 23.917, 18.957], [13.382, 15.203, 21.102], [8.901, 27.651, 21.102], [13.382, 20.182, 21.102], [8.901, 17.693, 21.102], [13.382, 25.162, 21.102], [8.901, 22.672, 21.102], [13.382, 17.693, 21.102], [8.901, 15.203, 21.102], [13.382, 22.672, 21.102], [8.901, 20.182, 21.102], [13.382, 27.651, 21.102], [8.901, 25.162, 21.102], [11.142, 16.448, 21.102], [6.66, 13.958, 21.102], [11.142, 21.427, 21.102], [6.66, 18.938, 21.102], [11.142, 26.407, 21.102], [6.66, 23.917, 21.102], [6.66, 16.448, 21.102], [11.142, 13.958, 21.102], [6.66, 21.427, 21.102], [11.142, 18.938, 21.102], [6.66, 26.407, 21.102], [11.142, 23.917, 21.102]]}, "run_times": ["search of a film's placings with PET-MAD (216 atoms): 163 s on 16 vCPUs (AMD EPYC).", "r²SCAN+rVV10 relaxation of a slab, 5 runs (96 to 216 atoms): 92 to 2,057 s each on 16 vCPUs (AMD EPYC, Intel Xeon)."]}